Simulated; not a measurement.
{"formula": "WO3", "space_group": "Pbcn", "property": "core-level binding energy in X-ray photoemission", "of": {"line": "O 1s"}, "method": {"name": "HSE06 without the valence electrons' spin–orbit coupling, with a core electron taken out of one atom in a supercell of 64 atoms, and the valence electrons relaxed (ΔSCF)", "program": "dft", "known_error": "In our tests without moments, this calculation in HSE06 missed 25 measured lines of B to Ti by 0.45 eV on average, mostly on the low side."}, "notes": ["The hole leaves the supercell charged. The DFT code adds 0.41 eV for its periodic images, with the electrons' permittivity of 4.6 to 6.1 that it gives in r²SCAN.", "Counted from the valence band's top, an energy tells as much of that top as of the atom's charge, and a spectrum that is counted from the Fermi level would lie higher.", "The sites of O are numbered as the structure lists them, and a value without a site is the mean over its atoms.", "The energies are the calculation's own, with no measured line to set their scale. In the supercell, the DFT code's search for a lower state of the electrons was off. Satellites, vibrations and surfaces are left out.", "The remaining notes are on the crystal's structure and ground state.", "A measured crystal that otherwise matches it is reported with a distortion to a lower symmetry, which the calculated one lacks.", "The gap in r²SCAN is typically 20 to 30% too narrow, by our tests."], "structure": {"cell": {"a": 7.338, "b": 7.769, "c": 7.58}, "sites": [["W", "8d", 0.2482, 0.2181, 0.0279], ["O", "8d", 0.0004, 0.2206, 0.9655], ["O", "8d", 0.2144, 0.2424, 0.2594], ["O", "8d", 0.2181, 0.4948, 0.0122]], "relaxed_in": "r²SCAN", "starting_structure": "a calculated one from the Materials Project"}, "values": {"binding_energy_from_the_valence_band_top_eV": 526.76, "binding_energy_from_the_valence_band_top_by_site_eV": {"O1": 526.68, "O2": 526.78, "O3": 526.82}, "counted_from": "the valence band's top"}, "ground_state": {"method": "r²SCAN", "program": "dft", "energy_above_hull_meV_per_atom": 0, "magnetic_order": "none"}, "notes_on_the_results": {"notes": ["The same calculation in plain r²SCAN gives a mean of 528.12 eV. Part of that difference is the core's own, and alike in all of the element's crystals."]}, "run_times": {"this_property": ["HSE06 single point (32 atoms, 16 k-points): 27 s on 16 vCPUs (AMD EPYC).", "r²SCAN DFPT permittivity and Born charges with their ground state (32 atoms, 54 k-points, further k-points of its own for the field's response): 1.9 min on 16 vCPUs (AMD EPYC).", "pydefect, image-charge correction: 2 s on 4 vCPUs (Intel Xeon).", "HSE06 ΔSCF core-level binding energy from a ground state and a spin-polarised core-hole run, 3 runs (64 atoms, 2×2×2 k-mesh): 22 to 26 min each on 32 vCPUs (AMD EPYC), summing to 74 min.", "r²SCAN single point (32 atoms, 16 k-points): 15 s on 4 vCPUs (AMD EPYC).", "r²SCAN ΔSCF core-level binding energy from a ground state and a spin-polarised core-hole run, 3 runs (64 atoms, 2×2×2 k-mesh): 88 to 96 s each on 16 vCPUs (AMD EPYC), summing to 4.6 min.", "Together these used 41 vCPU-hours."]}}